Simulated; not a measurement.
{"series": "Ions by the loss of F from SnFIₙ, in the gas", "what_changes": "the number of I ligands, n", "about": "These values are gathered from the members' own records, and the series may have further members that aren't given here. A pair of members is compared in the methods that have both. The methods disagree on it if two put it in opposite orders, each by more than any stated margin, and it's otherwise too close to tell if one is within that margin. Signs are counted likewise. A percentage is null where the mean size is within the margin. Agreement between methods doesn't show that they're right.", "quantities": [{"quantity": "the threshold at 0 K of dissociative attachment, with the electron on what is lost, in eV", "methods_and_checks": ["A threshold is the least energy that an electron has to bring for the parts at rest, with no barrier or resonance calculated, and a negative one means that the step gives out energy. Single points in PySCF, in a triple-zeta basis with diffuse functions (quadruple zeta for CCSD(T)), on ωB97X-D3(BJ) structures, with a shared spin–orbit shift and, unless the value is vertical, zero-point energy. A member may never have been made. Each ion has the lowest form that any start reached. Other isomers weren't searched for, and may lie lower. Thresholds of attachment aren't checked against measurements."], "members": [{"member": "e⁻ + SnF → Sn + F⁻", "note": "One determinant may give only part of the spin–orbit lowering of the free Sn, so thresholds that produce it may be too high.", "ωB97M-V": 1.59, "PBE0-D3(BJ)": 1.6, "r²SCAN-D4": 1.69, "B2GP-PLYP-D3(BJ)": 1.55, "CCSD(T)": 1.55}, {"member": "e⁻ + SnFI → SnI + F⁻", "ωB97M-V": 1.61, "PBE0-D3(BJ)": 1.61, "r²SCAN-D4": 1.7, "B2GP-PLYP-D3(BJ)": 1.57, "CCSD(T)": 1.63}, {"member": "e⁻ + SnFI2 → SnI2 + F⁻", "ωB97M-V": -0.15, "PBE0-D3(BJ)": -0.12, "r²SCAN-D4": 0.04, "B2GP-PLYP-D3(BJ)": -0.29, "CCSD(T)": -0.18}, {"member": "e⁻ + SnFI3 → SnI3 + F⁻", "ωB97M-V": 1.14, "PBE0-D3(BJ)": 1.05, "r²SCAN-D4": 1.1, "B2GP-PLYP-D3(BJ)": 1.02, "CCSD(T)": 1.19}], "agreement": {"margin": 0.05, "all methods": {"on_each_member's_sign": {"agree": 3, "disagree": 0, "too_close_to_tell": 1}, "on_each_pair's_order": {"agree": 5, "disagree": 0, "too_close_to_tell": 1}}, "PBE0-D3(BJ) against ωB97M-V": {"on_each_member's_sign": {"agree": 4, "disagree": 0}, "on_each_pair's_order": {"agree": 5, "disagree": 0, "too_close_to_tell": 1}, "mean_difference": -0.0125, "mean_absolute_difference_as_percent_of_the_mean_size": 2.9, "mean_absolute_difference_in_changes_between_members_as_percent_of_their_mean_size": 6.5}, "r²SCAN-D4 against ωB97M-V": {"on_each_member's_sign": {"agree": 3, "disagree": 0, "too_close_to_tell": 1}, "on_each_pair's_order": {"agree": 5, "disagree": 0, "too_close_to_tell": 1}, "mean_difference": 0.085, "mean_absolute_difference_as_percent_of_the_mean_size": 9.4, "mean_absolute_difference_in_changes_between_members_as_percent_of_their_mean_size": 12.2}, "B2GP-PLYP-D3(BJ) against ωB97M-V": {"on_each_member's_sign": {"agree": 4, "disagree": 0}, "on_each_pair's_order": {"agree": 5, "disagree": 0, "too_close_to_tell": 1}, "mean_difference": -0.085, "mean_absolute_difference_as_percent_of_the_mean_size": 7.6, "mean_absolute_difference_in_changes_between_members_as_percent_of_their_mean_size": 6.6}, "CCSD(T) against ωB97M-V": {"on_each_member's_sign": {"agree": 4, "disagree": 0}, "on_each_pair's_order": {"agree": 5, "disagree": 0, "too_close_to_tell": 1}, "mean_difference": 0.0, "mean_absolute_difference_as_percent_of_the_mean_size": 3.1, "mean_absolute_difference_in_changes_between_members_as_percent_of_their_mean_size": 5.6}}}, {"quantity": "the threshold at 0 K of dissociative ionisation, in eV", "methods_and_checks": ["A threshold is the least energy that an electron has to bring for the parts at rest, with no barrier or resonance calculated, and a negative one means that the step gives out energy. Single points in PySCF, in a triple-zeta basis with diffuse functions (quadruple zeta for CCSD(T)), on ωB97X-D3(BJ) structures, with a shared spin–orbit shift and, unless the value is vertical, zero-point energy. A member may never have been made. Each ion has the lowest form that any start reached. Other isomers weren't searched for, and may lie lower. The check that follows covers only the members that are marked as within it. On 16 measured thresholds of dissociative ionisation (of halomethanes, three hydrides and three carbonyls), ωB97M-V is off by a mean of 0.25 eV (2.1%), which passes the limit of 3% that was set beforehand, as do its trends."], "members": [{"member": "e⁻ + SnF → Sn⁺ + F + 2 e⁻", "ωB97M-V": 11.97, "PBE0-D3(BJ)": 11.97, "r²SCAN-D4": 12.23, "B2GP-PLYP-D3(BJ)": 11.96, "CCSD(T)": 12.03}, {"member": "e⁻ + SnFI → SnI⁺ + F + 2 e⁻", "ωB97M-V": 11.97, "PBE0-D3(BJ)": 11.85, "r²SCAN-D4": 12.05, "B2GP-PLYP-D3(BJ)": 11.86, "CCSD(T)": 11.95}, {"member": "e⁻ + SnFI2 → SnI2⁺ (rearranged) + F + 2 e⁻", "note": "SnI2⁺ has 1 new I–I contact at a bonding distance (3.15 Å). So this value isn't comparable with an intact ion's.", "ωB97M-V": 11.93, "PBE0-D3(BJ)": 11.73, "r²SCAN-D4": 11.98, "B2GP-PLYP-D3(BJ)": 11.71, "CCSD(T)": 11.91}, {"member": "e⁻ + SnFI3 → SnI3⁺ + F + 2 e⁻", "ωB97M-V": 12.21, "PBE0-D3(BJ)": 11.98, "r²SCAN-D4": 12.16, "B2GP-PLYP-D3(BJ)": 12.02, "CCSD(T)": 12.18}], "agreement": {"margin": 0.05, "all methods": {"on_each_member's_sign": {"agree": 4, "disagree": 0}, "on_each_pair's_order": {"agree": 2, "disagree": 1, "too_close_to_tell": 3}}, "PBE0-D3(BJ) against ωB97M-V": {"on_each_member's_sign": {"agree": 4, "disagree": 0}, "on_each_pair's_order": {"agree": 2, "disagree": 0, "too_close_to_tell": 4}, "mean_difference": -0.138, "mean_absolute_difference_as_percent_of_the_mean_size": 1.1, "mean_absolute_difference_in_changes_between_members_as_percent_of_their_mean_size": 91.7}, "r²SCAN-D4 against ωB97M-V": {"on_each_member's_sign": {"agree": 4, "disagree": 0}, "on_each_pair's_order": {"agree": 2, "disagree": 1, "too_close_to_tell": 3}, "mean_difference": 0.085, "mean_absolute_difference_as_percent_of_the_mean_size": 0.9, "mean_absolute_difference_in_changes_between_members_as_percent_of_their_mean_size": 114.3}, "B2GP-PLYP-D3(BJ) against ωB97M-V": {"on_each_member's_sign": {"agree": 4, "disagree": 0}, "on_each_pair's_order": {"agree": 3, "disagree": 0, "too_close_to_tell": 3}, "mean_difference": -0.133, "mean_absolute_difference_as_percent_of_the_mean_size": 1.1, "mean_absolute_difference_in_changes_between_members_as_percent_of_their_mean_size": 84.5}, "CCSD(T) against ωB97M-V": {"on_each_member's_sign": {"agree": 4, "disagree": 0}, "on_each_pair's_order": {"agree": 3, "disagree": 0, "too_close_to_tell": 3}, "mean_difference": -0.0025, "mean_absolute_difference_as_percent_of_the_mean_size": 0.3, "mean_absolute_difference_in_changes_between_members_as_percent_of_their_mean_size": 32.1}}}, {"quantity": "the threshold at 0 K of dissociative attachment, with the electron on what remains, in eV", "methods_and_checks": ["A threshold is the least energy that an electron has to bring for the parts at rest, with no barrier or resonance calculated, and a negative one means that the step gives out energy. Single points in PySCF, in a triple-zeta basis with diffuse functions (quadruple zeta for CCSD(T)), on ωB97X-D3(BJ) structures, with a shared spin–orbit shift and, unless the value is vertical, zero-point energy. A member may never have been made. Each ion has the lowest form that any start reached. Other isomers weren't searched for, and may lie lower. Thresholds of attachment aren't checked against measurements."], "members": [{"member": "e⁻ + SnF → Sn⁻ + F", "ωB97M-V": 3.81, "PBE0-D3(BJ)": 3.57, "r²SCAN-D4": 3.62, "B2GP-PLYP-D3(BJ)": 3.78, "CCSD(T)": 3.66}, {"member": "e⁻ + SnFI → SnI⁻ + F", "ωB97M-V": 3.47, "PBE0-D3(BJ)": 3.3, "r²SCAN-D4": 3.4, "B2GP-PLYP-D3(BJ)": 3.49, "CCSD(T)": 3.45}, {"member": "e⁻ + SnFI2 → SnI2⁻ + F", "ωB97M-V": 1.24, "PBE0-D3(BJ)": 1.19, "r²SCAN-D4": 1.38, "B2GP-PLYP-D3(BJ)": 1.22, "CCSD(T)": 1.25}, {"member": "e⁻ + SnFI3 → SnI3⁻ + F", "ωB97M-V": 0.56, "PBE0-D3(BJ)": 0.47, "r²SCAN-D4": 0.62, "B2GP-PLYP-D3(BJ)": 0.5, "CCSD(T)": 0.63}], "agreement": {"margin": 0.05, "all methods": {"on_each_member's_sign": {"agree": 4, "disagree": 0}, "on_each_pair's_order": {"agree": 6, "disagree": 0}}, "PBE0-D3(BJ) against ωB97M-V": {"on_each_member's_sign": {"agree": 4, "disagree": 0}, "on_each_pair's_order": {"agree": 6, "disagree": 0}, "mean_difference": -0.138, "mean_absolute_difference_as_percent_of_the_mean_size": 6.1, "mean_absolute_difference_in_changes_between_members_as_percent_of_their_mean_size": 5.4}, "r²SCAN-D4 against ωB97M-V": {"on_each_member's_sign": {"agree": 4, "disagree": 0}, "on_each_pair's_order": {"agree": 6, "disagree": 0}, "mean_difference": -0.015, "mean_absolute_difference_as_percent_of_the_mean_size": 5.1, "mean_absolute_difference_in_changes_between_members_as_percent_of_their_mean_size": 9.3}, "B2GP-PLYP-D3(BJ) against ωB97M-V": {"on_each_member's_sign": {"agree": 4, "disagree": 0}, "on_each_pair's_order": {"agree": 6, "disagree": 0}, "mean_difference": -0.0225, "mean_absolute_difference_as_percent_of_the_mean_size": 1.4, "mean_absolute_difference_in_changes_between_members_as_percent_of_their_mean_size": 2.1}, "CCSD(T) against ωB97M-V": {"on_each_member's_sign": {"agree": 4, "disagree": 0}, "on_each_pair's_order": {"agree": 6, "disagree": 0}, "mean_difference": -0.0225, "mean_absolute_difference_as_percent_of_the_mean_size": 2.8, "mean_absolute_difference_in_changes_between_members_as_percent_of_their_mean_size": 5.8}}}]}